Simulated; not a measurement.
{"formula": "Nb5CrRu10B4", "space_group": "P4/m", "property": "magnetic ground state among collinear orders", "method": {"name": "r²SCAN", "program": "dft", "known_error": "On metals of V to Ni other than oxides and halides in our tests, it told rightly whether a magnet has a net moment or is an antiferromagnet in 82 of 96, made strong magnets' net moments 14% too large on average, and gave moments to 13 of 22 that have no magnetic order. Its competing phases and elements may have used any of our builds. Put on one zero, their energies agreed within 0.13 meV per atom in nine of ten, but about one magnetic run in fifty ended in another state."}, "notes": ["The moments are spins alone, and a site's is that within a sphere whose radius is about 0.4 of its atom's shortest bond.", "A label such as Ru3 counts that element's sites, in the structure's order.", "Plain r²SCAN's moments in the antiferromagnetic metals that we tested were about right where the measured ones are large, but 1 to 2 μB too high where those are about 2 μB or less. Plain r²SCAN also gives moments, small or large, to many metals that have no magnetic order."], "caution": "Some of these results are doubtful; see the notes after them.", "structure": {"cell": {"a": 9.34, "c": 2.982}, "sites": [["Nb", "1a", 0, 0, 0], ["Nb", "4j", 0.1795, 0.3258, 0], ["Cr", "1c", 0.5, 0.5, 0], ["Ru", "2f", 0, 0.5, 0.5], ["Ru", "4k", 0.0725, 0.7808, 0.5], ["Ru", "4k", 0.2854, 0.5691, 0.5], ["B", "4j", 0.1262, 0.6188, 0]], "relaxed_in": "r²SCAN", "starting_structure": "a calculated one from the Materials Project"}, "values": {"magnetic_order": "antiferromagnetic", "kind_of_order_is_decided_in_this_method": false, "net_moment_μB_per_formula_unit": 0.0, "site_moments_μB": {"Cr": [2.23, -2.23], "Ru3": [0.04, -0.04]}, "list_of_orders": [{"order": "the ground state's order (spins opposed in none of the Cr–Cr pairs at 2.98 Å and all at 9.34 Å)", "energy_meV_per_magnetic_atom": -3.0}, {"order": "parallel spins", "energy_meV_per_magnetic_atom": 0}, {"order": "spins opposed in none of the Cr–Cr pairs at 2.98 Å and half at 9.34 Å", "energy_meV_per_magnetic_atom": 0.4}, {"order": "spins opposed in half of the Cr–Cr pairs at 2.98 Å and all at 9.34 Å", "energy_meV_per_magnetic_atom": 50}, {"order": "spins opposed in all of the Cr–Cr pairs at 2.98 Å and none at 9.34 Å", "energy_meV_per_magnetic_atom": 56}]}, "ground_state": {"method": "r²SCAN", "program": "dft", "energy_above_hull_meV_per_atom": 0}, "notes_on_the_results": {"notes": ["By their coarse meshes of k-points, the list's energies can be several meV off.", "The magnetic order is undecided, since the lowest states are too close to rank with confidence. One of them has a net moment of 1.8 μB per formula unit, and the values are for another. Spins are parallel out to 8.95 Å, and opposed in all of the Cr–Cr pairs at 9.34 Å and in all at 9.80 Å. The spins form alternating (110) layers, 6.6 Å apart.", "This is the lowest state found from nine collinear starts. The list's distances and energies, per Cr, are from rougher runs with fewer k-points, on the structure relaxed from parallel spins. With the full k-points, and relaxed only where that promised a gain, this state lies 1.2 meV per Cr below parallel spins. Relaxing this order promised next to no gain, so its structure is the one to which the parallel start relaxed. The list leaves out further states, from +52 up."]}}